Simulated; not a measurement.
{"formula": "FeSi4P4", "space_group": "P1", "property": "point defect", "of": {"defect": "Fe vacancy"}, "method": {"name": "r²SCAN supercell at one k-point, searched from several starting structures in PBEsol, corrected for its size, and set against HSE06's band edges", "program": "VASP 6.6.1, with our DFT code for the band edges and the permittivity, and pydefect 0.10.1 for the correction"}, "notes": ["Charges from +2 to −2 were calculated, in a supercell of 63 atoms whose images lie 9.5 Å apart. There, at one mean-value k-point, away from Γ, VASP relaxed 15 defect structures with PBEsol, and then, with r²SCAN, the best at each charge that the defect held. A relaxation stops, often at its first step in the second functional, once it is predicted to gain under 4 meV more in the first or 8 meV in the second, and that gain is counted. One that runs out of steps may have up to 50 meV left. The size correction (after Kumagai and Oba) uses a static permittivity of 16.7 to 20.0 by axis.", "HSE06 may make the gap of a non-magnetic compound of Fe far too wide, as it does pyrite's by over 1 eV, so levels may lie nearer one edge or both than is given. The edges' error also passes into the formation energies of charged states, and of those with a shallow or localised carrier.", "The remaining notes are on the crystal's structure and ground state.", "The gap in r²SCAN is typically 20 to 30% too narrow, by our tests."], "caution": "Some of these results are doubtful; see the notes after them.", "structure": {"cell": {"a": 4.873, "b": 5.545, "c": 6.06, "alpha": 85.34, "beta": 68.37, "gamma": 70.39}, "sites": [["Fe", "1a", 0, 0, 0], ["Si", "1a", 0.2385, 0.3382, 0.431], ["Si", "1a", 0.3458, 0.5999, 0.8853], ["Si", "1a", 0.681, 0.7771, 0.2165], ["Si", "1a", 0.8473, 0.9715, 0.6973], ["P", "1a", 0.1568, 0.0112, 0.3092], ["P", "1a", 0.3296, 0.2194, 0.7686], ["P", "1a", 0.6341, 0.3998, 0.1177], ["P", "1a", 0.7637, 0.6423, 0.5646]], "relaxed_in": "r²SCAN", "starting_structure": "a calculated one from the Materials Project"}, "values": {"host_band_gap_eV": 1.87, "stable_charges": [0, -1, -2], "transition_levels": [{"charges": "0/-1", "above_valence_band_eV": 1.45, "below_conduction_band_eV": 0.42}, {"charges": "-1/-2", "above_valence_band_eV": 1.74, "below_conduction_band_eV": 0.13}], "formation_energy_with_fermi_level_at_valence_band_top_eV": {"0": 2.85, "-1": 4.29, "-2": 6.03}, "formation_energy_with_fermi_level_in_mid_gap_eV": 2.85, "growth_for_these_energies": {"favours_the_defect": "most", "chemical_potentials_from_elements_at_0_K_eV": {"Fe": -0.93}, "in_equilibrium_with": ["solid SiP from the Materials Project"]}, "opposite_growth": {"chemical_potentials_from_elements_at_0_K_eV": {"Fe": -0.64}, "in_equilibrium_with": ["solid FeP₂ from the Materials Project", "solid FeSi₂ from the Materials Project"], "adds_to_formation_energy_eV": 0.29}, "unpaired_electrons": {"0": 0, "-1": 1, "-2": 0}, "capture_of_a_carrier": {"charge_before": -1, "captures": "hole", "zero_phonon_line_eV": 1.45, "relaxation_energy_eV": 0.17, "mean_phonon_energy_meV": 34, "huang_rhys_factor": 5.0, "classical_barrier_to_nonradiative_capture_eV": 2.44, "emission_peak_if_radiative_eV": 1.28, "emission_width_at_300_K_eV": 0.23}}, "ground_state": {"method": "r²SCAN", "program": "our DFT code", "energy_above_hull_meV_per_atom": 0, "magnetic_order": "none"}, "notes_on_the_results": {"notes": ["Aligned by the mean electrostatic potential, HSE06's valence-band top lies 0.57 eV below r²SCAN's, and its conduction-band bottom 0.01 eV above r²SCAN's, whose gap is 1.29 eV with the supercell's settings. Unless it is said below, a deep level stays put while those edges move, so its depth changes by that edge's shift.", "At a charge of 0, its 3 nearest Si (at first 2.26 Å away) move by up to 0.2 Å outwards and 0.1 Å inwards, and its 3 nearest P (at first 2.28 to 2.32 Å away) move about 0.05 Å outwards. At a charge of −1, with one unpaired electron and 39% of the atoms' spin on two Si, its 3 nearest Si (at first 2.26 Å away) move by under 0.05 Å on average, and its 3 nearest P (at first 2.28 to 2.32 Å away) move about 0.1 Å outwards. At a charge of −2, its 3 nearest Si (at first 2.26 Å away) move about 0.05 Å inwards, and its 3 nearest P (at first 2.28 to 2.32 Å away) move about 0.1 Å outwards.", "At a charge of −1 the defect can capture a hole from the valence-band top, which frees 1.45 eV. The atoms then move, by 1.8 amu^½ Å in mass-weighted distance, and give 0.17 eV to phonons, so the emission peaks at 1.28 eV. Of that relaxation, 0.02 eV is the correction for the cell's size, mostly for the ions' polarisation beyond it. The motion and its forces are only those within the cell. By the forces that set off that motion, the phonons' mean energy is 34 meV, and so the Huang–Rhys factor is 5.0. That makes the band 0.18 eV wide at half its height in the cold, and 0.23 eV at 300 K. The two states' parabolas cross 2.4 eV up, which is the classical barrier to capture without light. Any error in HSE06's gap passes into these energies. Stiff modes rule the phonons' mean energy, so the Huang–Rhys factor is a lower bound. In our tests in GaN, this method's emission peaks were 0.15 to 0.9 eV too low.", "That near the conduction-band bottom, and at so high a charge, (−1/−2) may not lie in the gap at all, given the error of the correction for the cell's size.", "These further numbers aren't settled. A state at a charge of +1 isn't counted, since a carrier is too loosely held for this method to be trusted on its energy. If it is counted, then by r²SCAN's own states, at +2, +1, 0, −1 and −2, (+1/0) lies 0.13 eV above the valence-band top. A carrier in a wide orbital is counted from its band edge there, and moves with it from r²SCAN to HSE06. The energy of so spread a hole depends on the cell. At its one k-point, the perfect crystal's highest filled level lies 0.07 eV below the valence-band top."], "on_the_method": {"known_error": "This sort of defect wasn't checked systematically, but donors' levels deeper than 0.1 eV were 0.4 eV from measured ones on average, and anion vacancies' 0.6 eV; formation energies were 0.5 eV off for Schottky and Frenkel pairs, nearly all in halides, and a like calculation of neutral oxygen vacancies was 0.8 eV off."}}, "run_times": {"this_property": ["Our DFT code, r²SCAN single point (9 atoms, 75 k-points): 10 s on 4 vCPUs (Intel Xeon 6975P-C).", "Our DFT code, HSE06 single point with band energies (9 atoms, 120 k-points, bands at 8 k-points): 3.6 min on 16 vCPUs (AMD EPYC).", "Our DFT code, r²SCAN single point with band energies (9 atoms, 150 k-points, bands at 4 k-points): 14 s on 4 vCPUs (Intel Xeon 6975P-C).", "Our DFT code, r²SCAN DFPT Γ-point phonons, permittivity and Born charges with their ground state (9 atoms, 120 k-points, further k-points of its own for the field's response): 60 s on 16 vCPUs (AMD EPYC).", "pydefect, finite-size charge corrections, 17 runs: 1 to 4 s each on 4 vCPUs (AMD EPYC), summing to 23 s.", "Its runs, timed or not, include those on the perfect crystal, and any on an element, but not those behind its hull of competing phases."]}}